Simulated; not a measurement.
{"formula": "MgMnMo2N4", "space_group": "P2/c", "property": "effective masses", "method": {"name": "r²SCAN without spin–orbit coupling or phonons, as the bare bands' conductivity masses, averaged over each edge's carriers at 300 K", "program": "The DFT code and BoltzTraP2 26.3.1", "known_error": "We have no test on magnets, whose masses depend strongly on the functional."}, "notes": ["A carrier's mass is the harmonic mean over directions.", "The distance to the next band is the least at one k-point, among the states within 0.1 eV of the edge.", "The moments are held in their order, which a real crystal may have lost at 300 K. Another order, even of nearly the same energy, can halve or double a heavy mass.", "The remaining notes are on the crystal's structure and ground state.", "r²SCAN can choose the wrong magnetic order, or give one to a crystal that really has none."], "caution": "The crystal's structure or ground state is in some doubt; see the notes after the results.", "values": {"electron_mass_mₑ": 2.1, "electron_masses_by_direction_mₑ": {"along b": 1.2, "at 9° from the normal to the bc plane": 2.7, "at 9° from c": 3.8}, "electron_density_of_states_mass_mₑ": 5.5, "effective_density_of_conduction_states_at_300_K_per_cm3": 3.3e+20, "distance_to_the_next_conduction_band_of_its_spin_eV": 0.0, "hole_mass_mₑ": 1.3, "hole_masses_by_direction_mₑ": {"at 15° from the normal to the ab plane": 0.82, "at 15° from a": 1.7, "along b": 2.2}, "hole_density_of_states_mass_mₑ": 1.3, "effective_density_of_valence_states_at_300_K_per_cm3": 3.9e+19, "distance_to_the_next_valence_band_of_its_spin_eV": 0.37}, "structure": {"cell": {"a": 10.93, "b": 2.896, "c": 5.026, "beta": 90.03}, "sites": [["Mg", "2e", 0, 0.2499, 0.25], ["Mn", "2f", 0.5, 0.2094, 0.25], ["Mo", "4g", 0.248, 0.2503, 0.2504], ["N", "4g", 0.1283, 0.25, 0.5834], ["N", "4g", 0.3668, 0.2522, 0.5836]], "relaxed_in": "r²SCAN", "starting_structure": "a calculated one from the Open Quantum Materials Database"}, "ground_state": {"method": "r²SCAN", "program": "dft", "energy_above_hull_meV_per_atom": 51, "magnetic_order": "antiferromagnetic"}, "notes_on_the_results": {"notes": ["The magnetic cell is twice as large as the crystal's primitive cell. That folds the bands, so the next band can be the same one, brought from another wavevector.", "The remaining notes are on the crystal's structure and ground state.", "The crystal's relaxation began in space group P-3m1 with 8 atoms in the primitive cell, and didn't keep that symmetry.", "A non-collinear magnetic order, of which none was calculated, is likely to be lower.", "Without a U, the gap in r²SCAN of a compound with moments on an open d shell can be several times too narrow."]}, "run_times": {"this_property": ["r²SCAN single point with band energies, 6 runs (32 atoms, 192 k-points, spin-polarised): from 22 s (bands at 1 k-point) to 2.1 min (bands at 320 k-points) on 16 vCPUs, summing to 8.2 min.", "BoltzTraP2, band interpolation and Boltzmann transport (32 atoms, 14 bands, 554 irreducible k-points): 8 s on 4 vCPUs (AMD EPYC).", "Together these used 2.2 vCPU-hours."]}}